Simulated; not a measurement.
{"formula": "MgHfIn", "space_group": "P6_3/mmc", "property": "Bader charges", "method": {"name": "r²SCAN, with Bader's analysis of the density", "program": "our DFT code", "known_error": "In our tests on over 100 crystals, our DFT code's and VASP's mean charges of an element differed by 0.01 e in the median, and by about 0.3 e at most, in perchlorates, where our DFT code's match a calculation with all the electrons."}, "notes": ["A Bader charge is not an oxidation state: in a salt it's usually smaller, and in an alloy it also counts how the atoms share the space.", "Our own script averages the atoms' charges, and gives any maximum of the density on a bond between two like atoms of a non-metal or metalloid to those atoms.", "Electrons between the atoms, as in an electride, count as an atom's unless the density has a maximum there.", "The values leave out spin–orbit coupling."], "values": {"mean_charges_e": {"Mg": 1.51, "Hf": 0.53, "In": -2.04}, "mean_basin_volumes_Å3": {"Mg": 6.2, "Hf": 22.2, "In": 34.7}}, "structure": {"cell": {"a": 4.807, "c": 6.309}, "sites": [["Mg", "2c", "1/3", "2/3", 0.25], ["Hf", "2a", 0, 0, 0], ["In", "2d", "1/3", "2/3", 0.75]], "relaxed_in": "r²SCAN", "starting_structure": "a calculated one from the Alexandria database"}, "ground_state": {"method": "r²SCAN", "program": "our DFT code", "energy_above_hull_meV_per_atom": 20, "magnetic_order": "none"}, "run_times": {"this_property": ["Our DFT code, r²SCAN single point with Bader charges (6 atoms, 800 k-points): 14 s on 4 vCPUs (AMD EPYC)."]}}